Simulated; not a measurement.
{"formula": "YbAu", "space_group": "Pnma", "property": "surface energy and work function", "of": {"face": "(2 1 0)", "termination": "Au, with Yb at 0.15 Å beneath it as cut"}, "method": {"name": "r²SCAN on a slab", "program": "dft", "known_error": "In our r²SCAN tests, work functions were 0.2 eV too low on average and up to 0.7 (37 faces of 16 crystals), and five elements' mean surface energies within 21% of measurement; compounds' are untested."}, "notes": ["The surface stress is rough: in our test on one face of a metal, it went from 0.8 to 1.9 N/m with the mesh and the thickness.", "The cut breaks 17.8 Yb–Au (3.04 to 3.12 Å) and 3.0 Au–Au (2.92 Å) bonds per nm², for the two new faces together.", "The slab is bare and stoichiometric. A learned potential (PET-OMat) chose its cut and starting positions, from which r²SCAN relaxed it. A reconstruction may have been missed, and no other thickness was tried.", "The values leave out spin–orbit coupling.", "The remaining notes are on the crystal's structure and ground state.", "r²SCAN binds trivalent Yb too weakly, by about 0.6 eV for each Yb atom beyond its usual error, and divalent YbCl₂ by 0.4, in our tests against measurement. It also puts Yb's filled 4f levels too high, which narrows the gap of a compound of divalent Yb or closes it."], "caution": "The crystal's structure or ground state is in some doubt; see the notes after the results.", "structure": {"cell": {"a": 7.293, "b": 4.549, "c": 5.777}, "sites": [["Yb", "4c", 0.181, 0.25, 0.1402], ["Au", "4c", 0.0423, 0.25, 0.6497]], "relaxed_in": "r²SCAN", "starting_structure": "a calculated one from the Materials Project", "slab": {"atoms": 32, "thickness_A": 11.4, "surface_cell": {"a": 5.78, "b": 11.66, "gamma": 90.0}}}, "values": {"surface_energy_J_per_m2": 0.83, "work_function_eV": 3.21, "tensile_surface_stress_averaged_over_directions_N_per_m": 0.5, "outer_atoms_move_out_from_slab_middle_A": {"Au": -0.12}}, "ground_state": {"method": "r²SCAN", "program": "dft", "energy_above_hull_meV_per_atom": 0, "magnetic_order": "none"}, "notes_on_the_results": {"notes": ["The remaining notes are on the crystal's structure and ground state.", "Spin–orbit coupling takes the ground state's density of states at the Fermi level from 0.79 to 2.60 per eV per atom. So large a change may come from a sharp peak, and is then unreliable."]}, "run_times": {"this_property": ["The learned potential PET-OMat, first guess at the structure, which DFT may not use (8 atoms): 11 s on 4 vCPUs (AMD EPYC).", "The learned potential PET-OMat, screening and relaxations of candidate slabs, 3 runs (at most 112 atoms): from 32 s (1 face) to 2.4 min (13 faces) on 16 vCPUs (AMD EPYC), summing to 3.6 min.", "r²SCAN relaxation in a fixed cell, 3 runs (cell with vacuum, 4 steps): from 14 s (16 atoms, 56 k-points) to 2.2 min (32 atoms, 28 k-points) on 16 vCPUs, summing to 3.0 min.", "r²SCAN single point, 6 runs: from 17 s (8 atoms, 1,150 k-points) to 1.7 min (32 atoms, 50 k-points, cell with vacuum) on 16 vCPUs, summing to 4.4 min.", "Together these used 3.0 vCPU-hours.", "These runs were for 3 cuts of its faces together."]}}